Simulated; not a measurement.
{"title": "A matched pair for the selective deposition of HfO₂: Hf(NMe₂)₄, with SiMe₃(NMe₂) as the inhibitor, on Pt(111) and on HfO₂", "precursor": "Hf(NMe₂)₄ [tetrakis(dimethylamido)hafnium]", "inhibitor": "SiMe₃(NMe₂) [(dimethylamino)trimethylsilane]", "co-reactant": "H₂O [water]", "series": ["Selective deposition: Hf(NMe₂)₄ [tetrakis(dimethylamido)hafnium], after SiMe₃(NMe₂) [(dimethylamino)trimethylsilane], on two surfaces. The first is each member in turn, and the second is amorphous HfO₂ with 6.7 OH per nm²", "Selective deposition: Hf(NMe₂)₄ [tetrakis(dimethylamido)hafnium], after each inhibitor, on two surfaces. The first is bare Pt(111), and the second is amorphous HfO₂ with 6.7 OH per nm²"], "method": "Plane-wave PAW DFT, on periodic slabs. Learned potentials quenched any glass and proposed the poses and paths, and r²SCAN+rVV10 refined the lowest, so it gives the structures, bond lengths and charges. The other functionals' energies are single points on those structures, with hybrids only where the slab has a gap. A lower pose or path may exist, and only a few sorts of first reaction were searched. On a layer those were up to three sorts at what is left of the surface, and one attack on the inhibitor.", "known_errors": "Such calculations failed our test of whether they predict a measured selectivity. A kinetic rule, which we fixed beforehand, turned their energies into a call of growth on one surface, on the other, or with no selectivity. It was right for 22 of 50 published cases (44%), where always saying “no selectivity” is right for 25. Of the 25 selective cases it got 6 and had 3 backwards, and it called 9 of the other 25 selective. Where all the functionals agreed it was right for 19 of 38. On 24 further cases it got 11, as does that same guess. This tests the slabs, the energies and that rule together, and says nothing of any one energy's accuracy. The simpler comparisons of rates that are given here weren't tested themselves, and neither they nor the methods' agreement should be read as a forecast of whether or where a film grows. Each surface is one small, ideal patch, which is taken to stay as it is. A rate is that of the most reactive site that was found, however scarce, so a face with few such sites can seem as reactive as one with many. Steps, grain boundaries, dirt, later reactions, the precursor's decomposition in the gas and the growth of nuclei are left out, so a ratio of first steps' rates isn't a film's selectivity. This method's transition states missed our check against measurements: r²SCAN+rVV10 put 18 of 19, mostly of small molecules on silicon and metals, lower against the gas than experiments do, and was off by 0.38 eV on average (76% of their mean size, or 3.7 decades in a rate at 250 °C), and rev-vdW-DF2 by 0.30 eV (59%). A second check judged r²SCAN+rVV10's mean errors by pass marks that we fixed beforehand. Its measurements are mostly of small molecules, and its desorptions mostly of weakly bound ones, near 200 K. The 55 free-energy barriers to desorption from metals were 22% off, mostly too high, which passes, but is no better than guessing one value for all (rev-vdW-DF2 was 30% off, mostly too low, and misses). Without Au and Ag r²SCAN+rVV10's error is 32%, which would miss. The 31 on bare oxides and graphite were 18% off, which passes (rev-vdW-DF2 was 29% off, and misses). The 20 prefactors of desorption were 1.5 decades off, mostly too high, which only just passes, but is no better than guessing one value for all. The 16 free-energy barriers to a first reaction on metals were 26% off, mostly too low, which misses (rev-vdW-DF2 was 26% off, mostly too low, and misses). The 14 free-energy barriers to a layer's decomposition on metals were 51% off, mostly too high, which misses, and is no better than guessing one value for all (rev-vdW-DF2 was 50% off, and misses). The worst was four times too high, in a perfect layer that left its fragments no free site, and 3 more layers gave no value. The 10 chances that a precursor reacts at a collision were 4.2 decades off, too high in 8, which misses, and is no better than guessing one value for all (rev-vdW-DF2 was 4.0 decades off, too high in 8, and misses). About half of those references are our estimates from the dose that saturates a face, whereas the calculation is for its best site. The 12 chances that H₂ or CH₄ reacts at a collision with a metal were 1.6 decades off, too high in 12, which passes (rev-vdW-DF2 was 1.0 decades off, too high in 10, and passes). The 43 full layers' densities were 27% off, which misses. On metals the outcome was right for 42 of 43 molecules that react on heating, and 18 of 27 that leave whole, which misses. Another 5 of its slowest cases hadn't ended. No rate was checked for a precursor of Mo, Ru or Hf, on a native oxide, or for any precursor on a layer.", "definitions": "Energies are electronic ones, in eV, with no zero-point term. A binding energy, a top and a reaction energy count from the surface and the molecule apart, and are negative where they lie lower. A reaction's top is its highest saddle, or what stands in for one, and its products may lie higher still. Its barrier is that top above the whole molecule's bound state, as it's given. No barrier was searched between that state and the gas or a path's start, so the desorption barrier is taken as the binding's size. A reaction's values are those of the site where its path was followed, and its product may lie lower at another. A table of the fastest reaction's rates takes each method's own fastest at each temperature. But on a layer each reaction's way in from the gas was followed too, and gives the top where it's the harder step. A layer's loss counts from the intact layer, with any co-reactant apart. It's that of one of the better-held molecules, so a weaker one may go sooner, and the last ones later. A method that has no value for it is given r²SCAN+rVV10's in the fates. Those and the uptakes are a freshly dosed layer's, before any co-reactant. A star marks what is bound to the surface, and ·H a molecule or ligand that has taken up a hydrogen.", "rates": {"about": "Rates are by transition-state theory, from each named method's energies on r²SCAN+rVV10's structures, with a value for each temperature. The spread is the range of the methods' logarithms. rev-vdW-DF2 and optB88-vdW are close kin, so their agreement shows little. Gases are ideal, with their translation, rigid rotation, symmetry number and spin. Calculated vibrations are r²SCAN+rVV10's harmonic ones, of the whole molecule and of the surface's light atoms that it engages. A small imaginary one counts as real, and any under 50 cm⁻¹ is raised to that. Estimated vibrations come from a rule of ours, which turns a gas's rigid motions into soft vibrations and is fitted to calculated ones, so their prefactors are only typical ones. On 919 calculated states, most of them outside that fit, it misses the free energy's thermal part by 12% on average (about 13-fold in a rate at 280 °C), and by far more with bulky ligands, so it's shifted to match a like calculated state where there is one. For a bulky precursor that is bonded or reacting on an insulator's layer, that shift instead comes from fits of ours to how tightly its structure is held, made on about 4,000 calculated states. With each face left out in turn, they miss those states' thermal part by 5% on average (about threefold in a rate at 250 °C). They're less sure in the most crowded states, and at a top that is no saddle. On a conductor's layer the same fits are used, and are less sure, since they were made on insulators. They're corrected there by half of their mean miss on the clean face, for that precursor or else for others. Every site is taken to cover 0.2 nm², to match the calculated one, to ignore its neighbours and to trap each molecule that strikes it while it's empty. Desorption follows from that by detailed balance. “At once” marks a constant over kT/h, about 10¹³ s⁻¹, where this theory fails and no spread is given. A reaction's rate is how fast an unreacted site is converted for good, if that were its only reaction. A product can fall back until its by-product leaves, or until a further step uses it up, which is assumed to take a second. Only the time that a site spends unreacted is counted, so a rate can exceed that step's. A layer's group that leaves as a molecule counts as lost only once it's in the gas. An H atom that splits off an arriving molecule on a metal is assumed not to return. The rate includes the wait for a molecule, so it can't exceed the collisions, and methods that all reach that limit may still differ on the barrier. Tunnelling, other conformers and a weakly bound molecule's free gliding are left out, so the spread isn't the whole error. These are single steps on an ideal face, and not rates of growth.", "celsius": [150, 250, 350], "pressures_Pa": {"precursor": 10, "inhibitor": 100, "co-reactant": 100}}, "surfaces": {"Pt(111)": {"is": "bare Pt(111)", "work_function_eV": {"r²SCAN+rVV10": 5.82}}, "HfO₂": {"is": "amorphous HfO₂ with 6.7 OH per nm²", "note": "This is one patch of 1.2 nm² of one glass, whose sites differ from each other and from other patches'.", "slab's_band_edges_from_the_vacuum_eV": {"r²SCAN+rVV10": {"highest_filled": -5.69, "lowest_empty": -1.4}, "HSE06-D3(BJ)": {"highest_filled": -6.39, "lowest_empty": -1.07}}}}, "precursor_on_the_clean_surfaces": {"Pt(111)": {"cell": "1.07 nm², 64 atoms before the gas, 3×3 k-points and 570 eV", "doubts": ["Some of these results are doubtful; see the notes after them."], "whole_molecule": {"held_by": "4 bonds between its Hf and the face's Pt and 2 bonds between its N and the face's Pt", "shortest_distances_Å": {"its N to the face's Pt": 2.09}, "its_most_stretched_bond": "Hf–N, by 15%", "bader_charge_of_the_bound_molecule_e": 0.65, "binding_energy_eV": {"r²SCAN+rVV10": -4.27, "rev-vdW-DF2": -3.48, "optB88-vdW": -3.66, "spread": "0.79 eV (19%)"}, "vibrations": "calculated", "desorption": {"log10_rate_constant_per_second": {"r²SCAN+rVV10": [-26.0, -16.5, -10.0], "rev-vdW-DF2": [-16.6, -8.9, -3.7], "optB88-vdW": [-18.7, -10.6, -5.1], "spread": [9.4, 7.6, 6.3]}}}, "fastest_reaction_by_r²SCAN+rVV10_at_250_C": {"equation": "Hf(NMe₂)₄ → C₈H₂₃HfN₄* + H*, by C–H scission", "doubts": ["Some of these results are doubtful; see the notes after them."], "sort": "scission of one of its C–H bonds", "lengths_at_its_top_Å": {"C–H, parting": 1.72}, "bader_charge_of_the_gas's_atoms_at_its_end_e": 0.57, "reaction_energy_eV": {"r²SCAN+rVV10": -4.41, "rev-vdW-DF2": -3.47, "optB88-vdW": -3.49, "spread": "0.94 eV (21%)"}, "vibrations": "calculated", "notes_on_the_results": {"doubts": ["By r²SCAN+rVV10 at 250 °C its H could return within a second, so its rate holds only if that H is carried off.", "Its reaction energy is that of a lower form of the product, to which no way was calculated."]}}, "other_reactions": [{"equation": "Hf(NMe₂)₄ → Hf(NMe₂)₃* + NMe₂*", "doubts": ["Some of these results are doubtful; see the notes after them."], "r²SCAN+rVV10": {"reaction_energy_eV": -3.76}, "notes_on_the_results": {"doubts": ["At 250 °C its product mostly falls back.", "One of its bonds parts where no saddle was located, so its saddle is that of another stage.", "On its path the molecule comes near its periodic image, so the values include that contact.", "Its reaction energy is that of a lower form of the product, to which no way was calculated."]}}], "notes_on_the_results": {"doubts": ["The program warned of the electronic state or energy of the bound molecule (unconfirmed nonmagnetic state)."]}}, "HfO₂": {"cell": "1.19 nm², 105 atoms before the gas, 1×1 k-points and 540 eV", "doubts": ["Some of these results are doubtful; see the notes after them."], "whole_molecule": {"held_by": "1 bond between its Hf and the face's O, 1 bond between its N and the face's Hf and 1 hydrogen bond between its N and the face's H", "shortest_distances_Å": {"its Hf to the face's O": 2.13, "its N to the face's Hf": 2.33, "its N to the face's H": 1.88}, "its_most_stretched_bond": "Hf–N, by 11%", "bader_charge_of_the_bound_molecule_e": 0.07, "binding_energy_eV": {"r²SCAN+rVV10": -2.19, "rev-vdW-DF2": -1.83, "optB88-vdW": -2.14, "HSE06-D3(BJ)": -2.18, "ωB97M-V": -2.24, "spread": "0.41 eV (19%)"}, "vibrations": "calculated", "desorption": {"log10_rate_constant_per_second": {"r²SCAN+rVV10": [-2.5, 5.5], "rev-vdW-DF2": [1.7, 5.7, 8.3], "optB88-vdW": [-1.9, 2.7, 5.9], "HSE06-D3(BJ)": [-2.4, 2.3, 5.5], "ωB97M-V": [-3.2, 1.7, 5.0]}}}, "fastest_reaction_by_r²SCAN+rVV10_at_250_C": {"equation": "O–H* + Hf(NMe₂)₄ → O–Hf(NMe₂)₃* + HNMe₂", "doubts": ["Some of these results are doubtful; see the notes after them."], "sort": "exchange of its NMe₂ with the face's O–H", "lengths_at_its_top_Å": {"O–H, parting": 1.1, "H–N, forming": 1.5, "Hf–O, forming": 2.56}, "desorption_barrier_of_the_by_product_eV": {"r²SCAN+rVV10": 1.08, "rev-vdW-DF2": 0.94, "optB88-vdW": 1.08, "HSE06-D3(BJ)": 0.92, "ωB97M-V": 1.17, "spread": "0.25 eV (23%)"}, "vibrations": "calculated and estimated", "notes_on_the_results": {"doubts": ["Another proposed path, which might be lower, came to nothing in DFT."]}}, "other_reactions": [{"equation": "Hf(NMe₂)₄ → HfC₈H₂₄N₄(H)*, with what it took from the face in brackets", "no_result": "DFT followed it, but its top, its product or its rate was unsound, so its values are left out. As calculated it wasn't clearly faster than those that are given, though it might be."}, {"equation": "Hf(NMe₂)₄ → Hf(NMe₂)₃* + NMe₂*", "no_result": "DFT followed it, but its top, its product or its rate was unsound, so its values are left out. As calculated it wasn't clearly faster than those that are given, though it might be."}], "notes_on_the_results": {"doubts": ["The face has rearranged under the bound molecule, in that 1 of its Hf–O bonds parted. The binding includes that, and no barrier to it was searched for."]}}}, "inhibitor_on_the_clean_surfaces": {"Pt(111)": {"cell": "1.07 nm², 64 atoms before the gas, 3×3 k-points and 570 eV", "doubts": ["Some of these results are doubtful; see the notes after them."], "whole_molecule": {"held_by": "1 bond between its N and the face's Pt", "shortest_distances_Å": {"its N to the face's Pt": 2.24}, "its_most_stretched_bond": "Si–N, by 7%", "bader_charge_of_the_bound_molecule_e": 0.26, "binding_energy_eV": {"r²SCAN+rVV10": -1.55, "rev-vdW-DF2": -1.2, "optB88-vdW": -1.31, "spread": "0.35 eV (23%)"}, "vibrations": "calculated", "desorption": {"log10_prefactor_per_second_at_250_C": 18.6, "log10_rate_constant_per_second": {"r²SCAN+rVV10": [1.0, 4.4, 6.6], "rev-vdW-DF2": [5.1, 7.7, 9.4], "optB88-vdW": [3.8, 6.7, 8.6], "spread": [4.1, 3.3]}}}, "fastest_reaction_by_r²SCAN+rVV10_at_250_C": {"equation": "SiMe₃(NMe₂) → C₅H₁₄NSi* + H*, by C–H scission", "doubts": ["Some of these results are doubtful; see the notes after them."], "sort": "scission of one of its C–H bonds", "lengths_at_its_top_Å": {"C–H, parting": 1.38}, "bader_charge_of_the_gas's_atoms_at_its_end_e": 0.14, "reaction_energy_eV": {"r²SCAN+rVV10": -1.91, "rev-vdW-DF2": -1.43, "optB88-vdW": -1.45, "spread": "0.48 eV (25%)"}, "vibrations": "calculated", "log10_prefactor_per_second_at_250_C": 11.7, "notes_on_the_results": {"doubts": ["By r²SCAN+rVV10 at 250 °C its H could return within a second, so its rate holds only if that H is carried off."]}}, "other_reactions": [{"equation": "SiMe₃(NMe₂) → SiMe₃* + NMe₂*", "doubts": ["Some of these results are doubtful; see the notes after them."], "r²SCAN+rVV10": {"reaction_energy_eV": -1.86}, "notes_on_the_results": {"doubts": ["At 250 °C its product mostly falls back.", "Its reaction energy is that of a lower form of the product, to which no way was calculated."]}}], "notes_on_the_results": {"doubts": ["The program warned of the electronic state or energy of the bound molecule (unconfirmed nonmagnetic state)."]}}, "HfO₂": {"cell": "1.19 nm², 105 atoms before the gas, 1×1 k-points and 540 eV", "whole_molecule": {"held_by": "1 bond between its N and the face's Hf", "shortest_distances_Å": {"its N to the face's Hf": 2.73}, "its_most_stretched_bond": "Si–N, by 4%", "bader_charge_of_the_bound_molecule_e": 0.02, "binding_energy_eV": {"r²SCAN+rVV10": -1.17, "rev-vdW-DF2": -0.89, "optB88-vdW": -1.18, "HSE06-D3(BJ)": -1.27, "ωB97M-V": -1.31, "spread": "0.42 eV (36%)"}, "vibrations": "calculated", "desorption": {"log10_prefactor_per_second_at_250_C": 19.3, "log10_rate_constant_per_second": {"r²SCAN+rVV10": [6.9, 9.3, 10.9], "rev-vdW-DF2": [10.4, 12.1, "at once"], "optB88-vdW": [6.9, 9.3, 10.9], "HSE06-D3(BJ)": [5.8, 8.4, 10.1], "ωB97M-V": [5.3, 8.0, 9.8], "spread": [5.1, 4.1, null]}}}, "fastest_reaction_by_r²SCAN+rVV10_at_250_C": {"equation": "O–H* + SiMe₃(NMe₂) → O–SiMe₃* + HNMe₂", "sort": "exchange of its NMe₂ with the face's O–H", "lengths_at_its_top_Å": {"O–H, parting": 1.67, "H–N, forming": 1.04, "Si–O, forming": 1.85}, "reaction_energy_with_the_by_product_in_the_gas_eV": {"r²SCAN+rVV10": -0.96, "rev-vdW-DF2": -0.85, "optB88-vdW": -0.94, "HSE06-D3(BJ)": -1.02, "ωB97M-V": -0.95, "spread": "0.17 eV (18%)"}, "desorption_barrier_of_the_by_product_eV": {"r²SCAN+rVV10": 0.95, "rev-vdW-DF2": 0.84, "optB88-vdW": 1.01, "HSE06-D3(BJ)": 0.97, "ωB97M-V": 0.93, "spread": "0.17 eV (18%)"}, "vibrations": "calculated", "log10_prefactor_per_second_at_250_C": 11.8}, "other_reactions": [{"equation": "SiMe₃(NMe₂) → SiMe₃* + NMe₂*, with further changes of bonds", "doubts": ["Some of these results are doubtful; see the notes after them."], "r²SCAN+rVV10": {"reaction_energy_eV": -1.41}, "notes_on_the_results": {"doubts": ["Bonds other than its own changed too, and the energies include that.", "Its reaction energy is that of a lower form of the product, to which no way was calculated."]}}]}}, "inhibitor_layers": {"Pt(111)": {"form": "a layer of SiC₅H₁₄N from SiMe₃(NMe₂), held by C–Pt and N–Pt bonds (SiMe₃(NMe₂) → SiC₅H₁₄N* + ½ H₂)", "molecules_in_the_cell": 3, "molecules_per_nm2": 1.8, "height_Å": 5.5, "bonds_to_the_face": {"C–Pt": {"for_each_molecule": 1.0, "mean_Å": 2.06}, "N–Pt": {"for_each_molecule": 1.0, "mean_Å": 2.21}}, "share_of_the_face_hidden_from_above": 0.78, "widest_opening_from_above_Å": 2.3, "widest_opening_with_one_missing_Å": 7.9, "energy_of_adding_the_first_eV": {"r²SCAN+rVV10": -1.57, "rev-vdW-DF2": -1.2, "optB88-vdW": -1.26, "spread": "0.37 eV (24%)"}, "loss_by_heat": {"equation": "C₅H₁₄NSi* → CH₂* + C₄H₁₂NSi*", "doubts": ["Only the scission of one of each molecule's Si–C bonds was searched. Its other bonds may part far sooner.", "Some of these results are doubtful; see the notes after them."], "reaction_energy_eV": {"r²SCAN+rVV10": -0.04, "rev-vdW-DF2": 0.02, "optB88-vdW": 0.11, "spread": "0.15 eV"}, "vibrations": "calculated and estimated", "log10_rate_of_crossing_its_top_per_molecule_per_second": {"r²SCAN+rVV10": [4.6, 6.2, 7.2], "rev-vdW-DF2": [4.8, 6.4, 7.4], "optB88-vdW": [3.6, 5.4, 6.6], "spread": [1.2, 1.0, 0.8]}, "notes_on_the_results": {"doubts": ["By r²SCAN+rVV10 at 250 °C its product mostly falls back, so its rate of crossing is an upper limit on its decomposing by this path.", "In C₅H₁₄NSi* → CH₂* + C₄H₁₂NSi* nothing was followed to the gas. Its products lie where the path ended, which may be far above their lowest places. So the molecule may decompose nearly as fast as it crosses that top."]}}, "loss_by_H₂O": {"equation": "C₅H₁₄NSi* + H₂O → SiMe₃(NMe₂) + OH*", "doubts": ["Some of these results are doubtful; see the notes after them."], "reaction_energy_with_the_by_product_in_the_gas_eV": {"r²SCAN+rVV10": 1.73, "rev-vdW-DF2": 1.47, "optB88-vdW": 1.56, "spread": "0.26 eV (15%)"}, "vibrations": "calculated", "log10_rate_per_molecule_per_second": {"r²SCAN+rVV10": [-10.7, -7.8, -6.2], "rev-vdW-DF2": [-11.1, -8.7, -7.0], "optB88-vdW": [-11.4, -8.9, -7.2], "spread": [0.7, 1.1, 1.0]}, "notes_on_the_results": {"doubts": ["The layer is crowded, in that its weakest molecule gains 0.4 eV less than a lone one in r²SCAN+rVV10. Any one molecule's loss can relieve that, so a fast loss may only thin the layer."]}}}, "HfO₂": {"height_Å": 3.5, "bonds_to_the_face": {"Si–O": {"for_each_molecule": 1.0, "mean_Å": 1.66}}, "share_of_the_face_hidden_from_above": 0.76, "widest_opening_from_above_Å": 3.5, "widest_opening_with_one_missing_Å": 5.1, "face's_protons_left_in_the_cell": {"O–H": 5}, "energy_of_adding_the_first_eV": {"r²SCAN+rVV10": -1.02, "rev-vdW-DF2": -0.89, "optB88-vdW": -1.01, "HSE06-D3(BJ)": -1.08, "ωB97M-V": -1.03, "spread": "0.19 eV (19%)"}, "loss_by_heat": {"equation": "C₃H₉OSi* + H* → C₃H₁₀OSi", "note": "In r²SCAN+rVV10 its top is crossed far faster than this, and the rate is set by the escape of what leaves.", "reaction_energy_with_the_by_product_adsorbed_eV": {"r²SCAN+rVV10": 0.79, "rev-vdW-DF2": 0.72, "optB88-vdW": 0.72, "HSE06-D3(BJ)": 0.78, "ωB97M-V": 0.82, "spread": "0.10 eV (13%)"}, "reaction_energy_with_the_by_product_in_the_gas_eV": {"r²SCAN+rVV10": 2.28, "rev-vdW-DF2": 2.02, "optB88-vdW": 2.25, "HSE06-D3(BJ)": 2.31, "ωB97M-V": 2.36, "spread": "0.34 eV (15%)"}, "vibrations": "calculated", "log10_rate_per_molecule_per_second": {"r²SCAN+rVV10": [-7.8, 0.5], "rev-vdW-DF2": [-4.7, -0.3, 2.6], "optB88-vdW": [-7.4, 0.8], "HSE06-D3(BJ)": [-8.2, 0.3], "ωB97M-V": [-8.7, -3.6, -0.1]}}, "loss_by_H₂O": {"equation": "C₃H₉OSi* + H₂O → C₃H₁₀OSi + OH*", "reaction_energy_with_the_by_product_in_the_gas_eV": {"r²SCAN+rVV10": 0.47, "rev-vdW-DF2": 0.45, "optB88-vdW": 0.6, "ωB97M-V": 0.55}, "vibrations": "calculated", "log10_rate_per_molecule_per_second": {"r²SCAN+rVV10": [0.6, 1.0, 1.1], "rev-vdW-DF2": [0.1, 0.3, 0.5], "optB88-vdW": [0.1, 0.5, 0.7], "HSE06-D3(BJ)": [-0.7, -0.3, 0.0], "ωB97M-V": [-0.4, 0.3, 0.5], "spread": [1.3, 1.3, 1.1]}}}}, "precursor_on_a_full_layer": {"HfO₂": {"note": "These take the layer as given, though r²SCAN+rVV10 doesn't show it to stay at 350 °C.", "cell": "1.19 nm², with 141 atoms in the slab and its layer, 1×1 k-points and a cutoff of 540 eV", "not_searched": ["The clean face's reaction Hf(NMe₂)₄ → Hf(NMe₂)₃* + NMe₂* wasn't searched here."], "whole_molecule": {"held_by": "no bond or hydrogen bond, going by distances", "shortest_distances_Å": {"its N to an inhibitor's H": 2.48}, "height_of_its_Hf_above_the_undisturbed_layer's_highest_heavy_atom_Å": 0.6, "bader_charge_of_the_bound_molecule_e": 0.01, "binding_energy_eV": {"r²SCAN+rVV10": -0.94, "rev-vdW-DF2": -0.76, "optB88-vdW": -1.22, "HSE06-D3(BJ)": -1.06, "ωB97M-V": -1.1, "spread": "0.46 eV (49%)"}, "vibrations": "estimated", "desorption": {"log10_prefactor_per_second_at_250_C": 19.1, "log10_rate_constant_per_second": {"r²SCAN+rVV10": [9.2, 11.1, 12.4], "rev-vdW-DF2": [11.4, 12.9, "at once"], "optB88-vdW": [5.9, 8.5, 10.1], "HSE06-D3(BJ)": [7.8, 10.0, 11.4], "ωB97M-V": [7.3, 9.6, 11.1], "spread": [5.5, 4.4, null]}}}, "fastest_reaction_by_r²SCAN+rVV10_at_250_C": {"equation": "Hf(NMe₂)₄ → HfC₈H₂₄N₄(H)*, with what it took from the face in brackets", "doubts": ["Some of these results are doubtful; see the notes after them."], "sort": "a reaction in which the face's O–H bond parts", "lengths_at_its_top_Å": {"O–H, parting": 1.2, "N–H, forming": 1.34}, "reaction_energy_eV": {"r²SCAN+rVV10": -0.79, "rev-vdW-DF2": -0.58, "optB88-vdW": -1.09, "HSE06-D3(BJ)": -0.82, "ωB97M-V": -0.91, "spread": "0.51 eV (65%)"}, "vibrations": "calculated and estimated", "log10_prefactor_per_second_at_250_C": 10.8, "notes_on_the_results": {"doubts": ["By r²SCAN+rVV10 at 250 °C its product mostly falls back, so its rate rests on the assumed further step, and would be higher if that is quicker.", "Its product has a HfC₈H₂₅N₄ with no bond to the face or the layer. Whether that would stay wasn't calculated."]}}, "other_reactions": [{"equation": "O–H* + Hf(NMe₂)₄ → O–Hf(NMe₂)₃* + HNMe₂", "doubts": ["Some of these results are doubtful; see the notes after them."], "notes_on_the_results": {"doubts": ["The search drew one of the face's own O atoms 2.1 Å up in the products, and the energies include that. No barrier to that was calculated.", "Other bonds changed too, or an inhibitor was pushed up, and the energies include that."]}}, {"equation": "O–[C₃H₉Si]* + Hf(NMe₂)₄ → O–Hf(NMe₂)₃* + [C₃H₉Si]NMe₂, where the inhibitor's group is in square brackets", "doubts": ["Some of these results are doubtful; see the notes after them."], "notes_on_the_results": {"doubts": ["Its saddle wasn't followed down to the reactants and the products.", "Other bonds changed too, or an inhibitor was pushed up, and the energies include that."]}}]}}, "precursor_on_a_layer_with_one_molecule_missing": {"Pt(111)": {"note": "These take the layer as given, though r²SCAN+rVV10 doesn't show it to stay at 150 or 250 or 350 °C.", "cell": "1.67 nm², with 142 atoms in the slab and its layer, 2×2 k-points and a cutoff of 570 eV", "not_searched": ["No further reaction was searched, since in the learned potential the precursor reacts freely with the face itself."], "whole_molecule": {"held_by": "bonding of its Hf to the face's Pt and bonding of its N to the face's Pt", "shortest_distances_Å": {"its N to the face's Pt": 2.1, "its Hf to the face's Pt": 2.73}, "height_of_its_Hf_above_the_undisturbed_layer's_highest_heavy_atom_Å": -2.4, "bader_charge_of_the_bound_molecule_e": 0.53, "binding_energy_eV": {"r²SCAN+rVV10": -3.42, "rev-vdW-DF2": -2.63, "optB88-vdW": -2.91, "spread": "0.79 eV (23%)"}, "vibrations": "estimated", "desorption": {"log10_prefactor_per_second_at_250_C": 24.7, "log10_rate_constant_per_second": {"r²SCAN+rVV10": [-15.1, -7.5, -2.3], "rev-vdW-DF2": [-5.8, 0.1, 4.0], "optB88-vdW": [-9.1, -2.6, 1.8], "spread": [9.3, 7.6, 6.3]}}}, "fastest_reaction_by_r²SCAN+rVV10_at_250_C": {"equation": "Hf(NMe₂)₄ → C₈H₂₃HfN₄* + H*, by C–H scission", "doubts": ["Some of these results are doubtful; see the notes after them."], "sort": "scission of one of its C–H bonds", "lengths_at_its_top_Å": {"C–H, parting": 1.61}, "reaction_energy_eV": {"r²SCAN+rVV10": -3.56, "rev-vdW-DF2": -2.67, "optB88-vdW": -2.84, "spread": "0.89 eV (25%)"}, "vibrations": "estimated", "log10_prefactor_per_second_at_250_C": 14.2, "notes_on_the_results": {"doubts": ["By r²SCAN+rVV10 at 250 °C its H could return within a second, so its rate holds only if that H is carried off."]}}}, "HfO₂": {"note": "These take the layer as given, though r²SCAN+rVV10 doesn't show it to stay at 350 °C.", "cell": "1.19 nm², with 129 atoms in the slab and its layer, 1×1 k-points and a cutoff of 540 eV", "not_searched": ["The clean face's reaction Hf(NMe₂)₄ → Hf(NMe₂)₃* + NMe₂* wasn't searched here."], "whole_molecule": {"held_by": "no bond or hydrogen bond, going by distances", "shortest_distances_Å": {"its H to the face's Hf": 2.69}, "height_of_its_Hf_above_the_undisturbed_layer's_highest_heavy_atom_Å": 0.2, "bader_charge_of_the_bound_molecule_e": 0.01, "binding_energy_eV": {"r²SCAN+rVV10": -1.04, "rev-vdW-DF2": -0.9, "optB88-vdW": -1.33, "HSE06-D3(BJ)": -1.25, "ωB97M-V": -1.15, "spread": "0.43 eV (41%)"}, "vibrations": "estimated", "desorption": {"log10_prefactor_per_second_at_250_C": 19.1, "log10_rate_constant_per_second": {"r²SCAN+rVV10": [8.1, 10.2, 11.6], "rev-vdW-DF2": [9.7, 11.5, 12.7], "optB88-vdW": [4.6, 7.4, 9.3], "HSE06-D3(BJ)": [5.6, 8.2, 9.9], "ωB97M-V": [6.8, 9.1, 10.7], "spread": [5.1, 4.1, 3.4]}}}, "other_reactions": [{"doubts": ["Its top is a structure with a sum of its reacting bonds' lengths held where, in DFT's own scan along that, the force on its spring changed sign.", "Some of these results are doubtful; see the notes after them."], "notes_on_the_results": {"doubts": ["Its top is a constrained structure, and no saddle.", "Other bonds changed too, or an inhibitor was pushed up, and the energies include that."]}}]}}, "comparison": {"about": "These are calculated steps on ideal slabs, and no forecast of whether or where a film grows, even where the methods agree. A rule that we built on such steps called 22 of 50 published cases of selective deposition rightly (44%), where always saying “no selectivity” gets 25. What follows comes from the same states as the rates above. The precursor's uptake is how often an empty site gains it for at least a second. Where the bound molecule stays that long, every collision is assumed to count, less any that a calculated saddle before that state turns back. Otherwise it's the collisions times the chance of its likeliest reaction that leaves its central atom there. It has a range where a product can fall back or carry that atom off, or where the whole molecule, if it ignored its neighbours, would fill most sites but leaves within a second, as the further step that uses that state up takes a second or no time. Where r²SCAN+rVV10 has a by-product leave within that second, its calculated exit is the further step, and gives no range. By our own criterion the inhibitor stays where a lone molecule takes the layer's form within 100 s at 100 Pa, and then can't return to the gas within a second. A form that loses an H to a metal, or an acidic one to a bare metallic nitride's N or a metal's adsorbed O (whose hop to the metal is assumed), stays instead unless it's over 0.2 eV uphill in free energy, with that H adsorbed or gone as H₂ at 0.1 Pa, and always where we lack the H's energy. The layer is then taken to be complete, unless heat removes one of its molecules, or takes one over the top of a scission on a metal (other than a β hydrogen's), within a second, which may only thin it, and the precursor then has no rate. Nor has it where a form that wouldn't last crosses such a top, or loses one of two fragments other than H, sooner than it returns to the gas. Otherwise, where no form stays the surface is taken to be clean, though a few molecules may still break there, and where only another form does, whose layer wasn't calculated, the precursor has no rate. A layer is full by our own cut-off on what a further molecule gains, and a missing molecule's site is as it was before the inhibitor came. Further bonds, cross-links and reactions of a molecule's leftover ligands are left out, and only a few sorts of loss were searched. A form that has given off a by-product is assumed not to return, though on a hydroxylated oxide it might, by taking a neighbouring OH's proton.", "the_inhibitor's_fate": {"Pt(111)": {"note": "These leave out a possible way of decomposing, which wasn't searched.", "r²SCAN+rVV10": ["thins or decomposes", "thins or decomposes", "thins or decomposes"], "rev-vdW-DF2": ["thins or decomposes", "thins or decomposes", "thins or decomposes"], "optB88-vdW": ["thins or decomposes", "thins or decomposes", "thins or decomposes"]}, "HfO₂": {"r²SCAN+rVV10": ["stays", "stays", "thins or decomposes"], "rev-vdW-DF2": ["stays", "stays", "thins or decomposes"], "optB88-vdW": ["stays", "stays", "thins or decomposes"], "HSE06-D3(BJ)": ["stays", "stays", "thins or decomposes"], "ωB97M-V": ["stays", "stays", "stays"]}}, "log10_of_the_precursor's_uptake_on_Pt(111)_over_that_on_HfO₂": {"without the inhibitor": {"r²SCAN+rVV10": [0.0, 0.0, 0.0], "rev-vdW-DF2": [0.0, 0.0, 0.2], "optB88-vdW": [0.0, 0.0, 0.0], "spread": [0.0, 0.0, 0.2]}}, "at_250_C": {"the inhibitor": "By r²SCAN+rVV10, on Pt(111) the inhibitor thins or decomposes, and on HfO₂ it stays. On Pt(111) the layer's form lasts only if the H that it loses is carried off. On Pt(111) heat breaks up a better-held molecule of the layer in very roughly 10^-6 s (C₅H₁₄NSi* → CH₂* + C₄H₁₂NSi*, +0.0 eV), though its fragments may rejoin. What that leaves can differ from the calculated gap. On HfO₂ heat removes a better-held molecule of the layer in about 10^3 s (C₃H₉OSi* + H* → C₃H₁₀OSi, +2.3 eV). What that leaves can differ from the calculated gap. On HfO₂ H₂O removes a better-held molecule of the layer in about 10^-1 s (C₃H₉OSi* + H₂O → C₃H₁₀OSi + OH*, +0.5 eV). What that leaves can differ from the calculated gap. On HfO₂ one more molecule would still lower the free energy, by about 0.8 eV, so a real layer is probably denser, and may block better. The film's own surface is like HfO₂, so in this model further doses of the inhibitor would fare on the film as they do there.", "without the inhibitor": "By r²SCAN+rVV10, on Pt(111) the precursor binds by 4.3 eV and stays, and is assumed to be taken up at every collision, which is an upper limit, as any barrier on its way in is left out. On HfO₂ the precursor is taken up by reacting (O–H* + Hf(NMe₂)₄ → O–Hf(NMe₂)₃* + HNMe₂), at about 10^4 s⁻¹. Its calculated uptake is within tenfold on the two by all 3 methods. It's over 1 s⁻¹ on both by all 3 methods."}}, "run_times": {"about": "Measured hours of all the calculations that this pair draws on, most of which other records share. A card is a GPU.", "programs": ["dft", "dft", "PET-MAD-S 1.6.0", "dft-python", "simple-dftd3 1.7"], "r²SCAN+rVV10": {"core_hours": 2537.61}, "rev-vdW-DF2": {"core_hours": 242.22}, "optB88-vdW": {"core_hours": 273.73}, "HSE06-D3(BJ)": {"core_hours": 12.44, "card_hours": 0.41}, "ωB97M-V": {"core_hours": 35.39, "card_hours": 0.89}, "searches, and other runs": {"core_hours": 780.11, "card_hours": 0.34}}}